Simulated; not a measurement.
{"formula": "Cs2GaH3P4O14", "space_group": "P2_1/c", "property": "phonon spectrum", "method": {"name": "harmonic phonons by finite displacements in r²SCAN", "program": "Our DFT code for the forces and phonopy 4.13 for the interpolation, with our own scripts for the force constants and sums", "known_error": "In our tests of r²SCAN, 11 of 136 crystals with a measured structure had an imaginary mode, and in 7 crystals whose lowest mode was at 20i to 73i cm⁻¹, VASP's lay within 9 cm⁻¹ of it."}, "notes": ["The force constants are from frozen waves at 8 distinct wavevectors, on a superlattice that is at least 10 Å across.", "The LO–TO splitting is from Born charges and ε∞ found by perturbation theory in our DFT code with r²SCAN.", "The optical frequencies at Γ are without the shift of the longitudinal modes.", "The zone's boundary is listed only where a wave doubles the cell.", "The dispersion's lines are in the reciprocal axes of the conventional cell, and run from Γ up to the wave that doubles the primitive cell. A point with * is interpolated, which is least sure for the lowest branches, and can make a real mode imaginary. At ζ = 0 the longitudinal modes have their shift for that direction. Only the lowest and the highest modes are listed, and … stands for the rest.", "A negative frequency is an imaginary one.", "Wavevectors q are in the reciprocal axes of the conventional cell.", "The remaining notes are on the crystal's structure and ground state.", "The gap in r²SCAN is typically 20 to 30% too narrow, by our tests."], "caution": "Some of these results are doubtful; see the notes after them.", "structure": {"cell": {"a": 5.089, "b": 7.975, "c": 17, "beta": 100.11}, "sites": [["Cs", "4e", 0.0208, 0.0938, 0.6357], ["Ga", "2a", 0, 0, 0], ["H", "2d", 0.5, 0, 0.5], ["H", "4e", 0.3443, 0.6866, 0.232], ["P", "4e", 0.3363, 0.5672, 0.6746], ["P", "4e", 0.4683, 0.224, 0.958], ["O", "4e", 0.1254, 0.0212, 0.1159], ["O", "4e", 0.2085, 0.7275, 0.7064], ["O", "4e", 0.2, 0.2055, 0.9841], ["O", "4e", 0.3033, 0.6409, 0.4864], ["O", "4e", 0.4381, 0.1395, 0.8714], ["O", "4e", 0.4738, 0.5899, 0.0545], ["O", "4e", 0.4725, 0.0373, 0.2424]], "relaxed_in": "r²SCAN", "starting_structure": "a calculated one from the Materials Project"}, "values": {"has_imaginary_modes": true, "most_imaginary_frequency_cm-1": -424, "most_imaginary_at": "q = (1/2, 0, 0)", "highest_frequency_cm-1": 2863, "optical_frequencies_at_gamma_cm-1": [-388, -308, 37, 39, 40, 46, 46, 46, 53, 53, 56, 59, 61, 61, 66, 78, 81, 86, 89, 101, 106, 108, 117, 126, 130, 133, 141, 148, 151, 157, 166, 170, 171, 179, 192, 193, 209, 212, 215, 215, 219, 221, 236, 240, 247, 255, 257, 265, 268, 304, 308, 308, 315, 315, 320, 332, 336, 337, 348, 353, 357, 363, 365, 408, 410, 419, 423, 456, 468, 475, 476, 477, 482, 504, 510, 513, 517, 528, 530, 533, 537, 557, 560, 562, 580, 601, 602, 602, 604, 644, 669, 669, 675, 743, 746, 747, 748, 923, 924, 938, 940, 943, 948, 951, 954, 980, 984, 989, 1006, 1020, 1020, 1027, 1036, 1084, 1088, 1100, 1103, 1112, 1118, 1127, 1128, 1144, 1170, 1175, 1175, 1205, 1207, 1224, 1251, 1275, 1278, 1283, 1284, 1288, 1309, 1459, 1459, 2725, 2725, 2831, 2851], "highest_longitudinal_frequency_at_gamma_cm-1": 2863, "frequencies_at_zone_boundary_cm-1": {"q = (1/2, 0, 0)": [-424, -400, 34, 38, 42, 43, 48, 49, 49, 52, 54, 57, 57, 59, 66, 70, 71, 82, 92, 97, 98, 98, 106, 111, 111, 113, 135, 139, 140, 140, 143, 145, 164, 165, 175, 188, 202, 202, 205, 207, 208, 214, 219, 230, 233, 235, 237, 239, 262, 266, 271, 281, 283, 289, 307, 312, 313, 316, 332, 336, 337, 338, 358, 358, 361, 364, 411, 411, 412, 416, 456, 464, 469, 480, 483, 483, 503, 505, 511, 512, 528, 531, 542, 543, 547, 548, 560, 561, 602, 602, 605, 605, 618, 624, 675, 675, 749, 752, 752, 756, 922, 927, 937, 941, 946, 946, 947, 947, 976, 978, 986, 988, 1007, 1013, 1032, 1039, 1077, 1084, 1092, 1108, 1131, 1131, 1146, 1146, 1164, 1176, 1181, 1186, 1203, 1215, 1232, 1245, 1256, 1265, 1281, 1284, 1286, 1298, 1458, 1458, 2730, 2730, 2829, 2832], "q = (1/2, 0, 1/2)": [-412, -412, 37, 37, 44, 44, 45, 45, 50, 50, 53, 53, 63, 63, 65, 65, 79, 79, 93, 93, 101, 101, 106, 106, 113, 113, 137, 137, 140, 140, 144, 144, 165, 165, 181, 181, 203, 203, 206, 206, 208, 208, 227, 227, 233, 233, 239, 239, 264, 264, 275, 275, 287, 287, 309, 309, 316, 316, 331, 331, 340, 340, 358, 358, 363, 363, 410, 410, 414, 414, 458, 458, 477, 477, 483, 483, 504, 504, 512, 512, 529, 529, 544, 544, 546, 546, 560, 560, 602, 602, 605, 605, 621, 621, 675, 675, 750, 750, 754, 754, 924, 924, 939, 939, 946, 946, 947, 947, 977, 977, 988, 988, 1010, 1010, 1036, 1036, 1080, 1080, 1101, 1101, 1131, 1131, 1146, 1146, 1172, 1172, 1183, 1183, 1207, 1207, 1239, 1239, 1261, 1261, 1283, 1283, 1292, 1292, 1458, 1458, 2730, 2730, 2831, 2831], "q = (1/2, 1/2, 0)": [-346, -346, 37, 37, 41, 41, 51, 51, 54, 54, 59, 59, 63, 63, 66, 66, 78, 78, 92, 92, 93, 93, 108, 108, 116, 116, 137, 137, 141, 141, 149, 149, 152, 152, 191, 191, 200, 200, 206, 206, 225, 225, 230, 230, 237, 237, 256, 256, 264, 264, 276, 276, 282, 282, 298, 298, 315, 315, 334, 334, 356, 356, 361, 361, 365, 365, 409, 409, 439, 439, 452, 452, 468, 468, 473, 473, 503, 503, 516, 516, 531, 531, 543, 543, 558, 558, 561, 561, 593, 593, 607, 607, 619, 619, 668, 668, 748, 748, 756, 756, 927, 927, 935, 935, 945, 945, 949, 949, 980, 980, 989, 989, 1017, 1017, 1032, 1032, 1088, 1088, 1098, 1098, 1123, 1123, 1146, 1146, 1175, 1175, 1182, 1182, 1208, 1208, 1242, 1242, 1257, 1257, 1284, 1284, 1286, 1286, 1458, 1458, 2784, 2784, 2784, 2784], "q = (1/2, 1/2, 1/2)": [-345, -345, 37, 37, 41, 41, 51, 51, 55, 55, 59, 59, 64, 64, 70, 70, 76, 76, 80, 80, 106, 106, 106, 106, 113, 113, 139, 139, 141, 141, 150, 150, 150, 150, 190, 190, 198, 198, 208, 208, 224, 224, 233, 233, 235, 235, 255, 255, 264, 264, 278, 278, 281, 281, 298, 298, 317, 317, 331, 331, 359, 359, 359, 359, 367, 367, 408, 408, 440, 440, 452, 452, 470, 470, 472, 472, 504, 504, 514, 514, 532, 532, 542, 542, 558, 558, 561, 561, 593, 593, 607, 607, 619, 619, 668, 668, 748, 748, 756, 756, 927, 927, 935, 935, 946, 946, 949, 949, 980, 980, 989, 989, 1017, 1017, 1032, 1032, 1088, 1088, 1098, 1098, 1123, 1123, 1147, 1147, 1178, 1178, 1181, 1181, 1205, 1205, 1245, 1245, 1255, 1255, 1284, 1284, 1285, 1285, 1458, 1458, 2784, 2784, 2784, 2784], "q = (0, 0, 1/2)": [-309, -309, 23, 23, 24, 24, 33, 33, 44, 44, 49, 49, 55, 55, 58, 58, 72, 72, 79, 79, 91, 91, 101, 101, 111, 111, 129, 129, 138, 138, 149, 149, 163, 163, 171, 171, 188, 188, 201, 201, 212, 212, 220, 220, 231, 231, 245, 245, 256, 256, 268, 268, 307, 307, 313, 313, 324, 324, 336, 336, 345, 345, 356, 356, 364, 364, 409, 409, 421, 421, 461, 461, 476, 476, 481, 481, 506, 506, 516, 516, 530, 530, 539, 539, 559, 559, 581, 581, 602, 602, 603, 603, 669, 669, 675, 675, 745, 745, 748, 748, 925, 925, 940, 940, 945, 945, 955, 955, 982, 982, 1008, 1008, 1023, 1023, 1032, 1032, 1086, 1086, 1102, 1102, 1120, 1120, 1128, 1128, 1157, 1157, 1175, 1175, 1216, 1216, 1251, 1251, 1277, 1277, 1287, 1287, 1308, 1308, 1460, 1460, 2725, 2725, 2851, 2851], "q = (0, 1/2, 0)": [-62, -62, 36, 36, 38, 38, 44, 44, 46, 46, 50, 50, 55, 55, 60, 60, 68, 68, 94, 94, 96, 96, 107, 107, 127, 127, 137, 137, 152, 152, 157, 157, 165, 165, 173, 173, 187, 187, 202, 202, 214, 214, 224, 224, 228, 228, 262, 262, 270, 270, 277, 277, 292, 292, 314, 314, 318, 318, 330, 330, 346, 346, 360, 360, 402, 402, 416, 416, 444, 444, 463, 463, 472, 472, 481, 481, 505, 505, 519, 519, 523, 523, 542, 542, 554, 554, 582, 582, 594, 594, 602, 602, 667, 667, 700, 700, 741, 741, 752, 752, 927, 927, 941, 941, 948, 948, 949, 949, 994, 994, 1000, 1000, 1016, 1016, 1042, 1042, 1101, 1101, 1107, 1107, 1122, 1122, 1127, 1127, 1148, 1148, 1175, 1175, 1210, 1210, 1233, 1233, 1273, 1273, 1285, 1285, 1296, 1296, 1464, 1464, 2793, 2793, 2810, 2810], "q = (0, 1/2, 1/2)": [-62, -62, 36, 36, 38, 38, 42, 42, 47, 47, 48, 48, 54, 54, 64, 64, 66, 66, 93, 93, 95, 95, 109, 109, 126, 126, 140, 140, 150, 150, 155, 155, 167, 167, 171, 171, 188, 188, 202, 202, 214, 214, 224, 224, 229, 229, 268, 268, 270, 270, 271, 271, 289, 289, 314, 314, 316, 316, 334, 334, 345, 345, 360, 360, 406, 406, 412, 412, 444, 444, 464, 464, 476, 476, 476, 476, 508, 508, 511, 511, 528, 528, 543, 543, 554, 554, 581, 581, 596, 596, 601, 601, 667, 667, 698, 698, 742, 742, 752, 752, 927, 927, 940, 940, 948, 948, 950, 950, 996, 996, 998, 998, 1016, 1016, 1041, 1041, 1102, 1102, 1107, 1107, 1124, 1124, 1127, 1127, 1142, 1142, 1175, 1175, 1222, 1222, 1226, 1226, 1273, 1273, 1285, 1285, 1296, 1296, 1464, 1464, 2794, 2794, 2809, 2809]}, "dispersion_cm-1": {"(ζ, 0, 0)": {"ζ = 0": [-388, -308, 0, 0, 0, 37, 39, 40, 46, 46, 46, 53, 53, 58, 59, 61, 61, "…", 1460, 2725, 2725, 2850, 2851], "ζ = 1/4*": [-406, -360, 28, 33, 35, 42, 44, 45, 46, 49, 51, 55, 55, 58, 61, "…", 1459, 2728, 2728, 2837, 2840], "ζ = 1/2": [-424, -400, 34, 38, 42, 43, 48, 49, 49, 52, 54, 57, 57, 59, 66, "…", 1458, 1458, 2730, 2730, 2829, 2832]}, "(0, ζ, 0)": {"ζ = 0": [-388, -44, 0, 0, 0, 37, 39, 40, 46, 46, 52, 53, 54, 56, 59, 61, 61, "…", 1463, 2725, 2780, 2831, 2851], "ζ = 1/4*": [-232, -44, 20, 22, 39, 39, 41, 43, 47, 48, 49, 50, 52, 55, 55, "…", 1464, 2752, 2788, 2821, 2837], "ζ = 1/2": [-62, -62, 36, 36, 38, 38, 44, 44, 46, 46, 50, 50, 55, 55, 60, 60, 68, 68, 94, 94, 96, 96, 107, 107, 127, 127, 137, 137, 152, 152, "…", 1285, 1285, 1296, 1296, 1464, 1464, 2793, 2793, 2810, 2810]}, "(0, 0, ζ)": {"ζ = 0": [-310, -308, 0, 0, 0, 38, 39, 40, 46, 46, 46, 53, 53, 59, 60, 61, 61, "…", 1460, 2725, 2725, 2850, 2851], "ζ = 1/4*": [-310, -309, 12, 12, 17, 32, 34, 43, 43, 47, 47, 48, 54, 57, 58, "…", 1460, 2725, 2725, 2850, 2851], "ζ = 1/2": [-309, -309, 23, 23, 24, 24, 33, 33, 44, 44, 49, 49, 55, 55, 58, 58, 72, 72, 79, 79, 91, 91, 101, 101, 111, 111, 129, 129, 138, 138, "…", 1287, 1287, 1308, 1308, 1459, 1459, 2725, 2725, 2851, 2851]}}, "density_of_states": {"bin_width_cm-1": 200, "percent_of_modes": [25, 19, 16, 7, 8, 11, 7, 1, 0, 0, 0, 0, 0, 2, 1], "percent_imaginary": 1.4}, "mean_frequency_cm-1": null, "zero_point_energy_meV_per_atom": null, "vibrational_entropy_J_per_K_mol_atoms": null, "isochoric_heat_capacity_J_per_K_mol_atoms": null}, "ground_state": {"method": "r²SCAN", "program": "our DFT code", "energy_above_hull_meV_per_atom": 0, "magnetic_order": "none"}, "notes_on_the_results": {"notes": ["There are imaginary modes at 8 of the 8 wavevectors that were calculated. The lowest calculated mode is 424i cm⁻¹ at q = (1/2, 0, 0). It has 57% of its kinetic energy on H, 25% on P and 19% on O. H moves furthest. So the crystal would distort at 0 K, unless zero-point motion prevents it. Heat can make such a structure stable, which harmonic phonons can't show.", "The sums over the modes don't count as values, since they need every mode to be real. With every imaginary mode, which is 1.4% of all, taken as a real one of the same size, the sums over the zone give a mean frequency of 604 cm⁻¹, a zero-point energy of 112.2 meV per atom, and at 298 K an entropy of 17.8 and a heat capacity of 14.9 J/(K·mol of atoms). The lowest gap in the spectrum runs from 485 to 501 cm⁻¹."]}, "run_times": {"this_property": ["Our DFT code, r²SCAN single point, 337 runs: from 11 s (48 atoms, 32 k-points) to 1.9 min (96 atoms, 16 k-points) on 16 vCPUs, summing to 4.8 h.", "Our DFT code, r²SCAN DFPT permittivity and Born charges with their ground state (48 atoms, 16 k-points, further k-points of its own for the field's response): 46 s on 16 vCPUs (AMD EPYC).", "phonopy, phonon spectrum and thermal properties from given force constants (48 atoms): 17 s on 4 vCPUs (AMD EPYC).", "phonopy, phonon density of states from given force constants (48 atoms): 5 s on 4 vCPUs (AMD EPYC).", "phonopy, phonon dispersion from given force constants (48 atoms): 2 s on 4 vCPUs (AMD EPYC).", "Together these used 77 vCPU-hours."]}}